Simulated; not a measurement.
{"formula": "BaLa2In2Se7", "space_group": "Pbam", "property": "the gap and the moments in a hybrid functional", "method": {"name": "a hybrid functional, starting from the crystal as relaxed in r²SCAN+rVV10", "program": "dft", "settings": {"hybrid": "r2SCANh"}, "run_in": "r²SCANh", "as_run": ["The DFT code calculated the crystal as relaxed in r²SCAN+rVV10, with no atom moved, in r²SCANh, which has 10% exact exchange at every range, with the rest of exchange and correlation from r²SCAN."], "in_general": "Bands and any moments are made self-consistent in the hybrid from the ground state's magnetic order, with atoms held and without spin–orbit coupling. The less a crystal screens, the more exact exchange it needs. In our tests against 125 nonmagnetic solids' measured gaps, HSE06 was mostly nearer where PBE0 gave under 5 eV, which averaged 0.5 too wide. PBE0 was nearer above. Beyond 6.5 eV both fell short. The DFT code gives the levels and the moments, and our own scripts find the band edges among them."}, "notes": ["The DFT code calculated the crystal as relaxed in r²SCAN+rVV10, with no atom moved, in r²SCANh, which has 10% exact exchange at every range, with the rest of exchange and correlation from r²SCAN."], "values": {"band_gap_by_r²SCANh_in_eV": 1.68}, "structure": {"cell": {"a": 12.138, "b": 12.955, "c": 4.207}, "sites": [["Ba", "2a", 0, 0, 0], ["La", "4g", 0.1184, 0.3566, 0], ["In", "4h", 0.2132, 0.6207, 0.5], ["Se", "2d", 0, 0.5, 0.5], ["Se", "4g", 0.1409, 0.717, 0], ["Se", "4h", 0.08, 0.1939, 0.5], ["Se", "4h", 0.2109, 0.9344, 0.5]], "relaxed_in": "r²SCAN+rVV10", "starting_structure": "a calculated one from the Open Quantum Materials Database"}, "notes_on_the_results": {"notes": ["Band gap (r²SCANh): 1.68 eV, direct, at Γ. r²SCAN+rVV10's own gap is 1.17 eV, and direct."]}, "run_times": {"this_calculation": ["r²SCANh single point with band energies (24 atoms, 24 k-points, bands at 3 k-points): 45 s on 32 vCPUs (AMD EPYC)."]}}